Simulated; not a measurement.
{"formula": "Ba3La3MgTe8", "space_group": "R-3m", "property": "Bader charges", "method": {"name": "r²SCAN+rVV10, with Bader's analysis of the density", "program": "our DFT code", "known_error": "In our tests on over 100 crystals, our DFT code's and VASP's mean charges of an element differed by 0.01 e in the median, and by about 0.3 e at most, in perchlorates, where our DFT code's match a calculation with all the electrons."}, "notes": ["A Bader charge is not an oxidation state: in a salt it's usually smaller, and in an alloy it also counts how the atoms share the space.", "Our own script averages the atoms' charges, and gives any maximum of the density on a bond between two like atoms of a non-metal or metalloid to those atoms.", "Electrons between the atoms, as in an electride, count as an atom's unless the density has a maximum there.", "The values leave out spin–orbit coupling."], "values": {"mean_charges_e": {"Ba": 1.37, "La": 1.71, "Mg": 1.65, "Te": -1.36}, "mean_basin_volumes_Å3": {"Ba": 29.5, "La": 24.2, "Mg": 7.6, "Te": 51.8}}, "structure": {"cell": {"a": 9.252, "c": 23.919}, "sites": [["Ba", "9d", 0.5, 0, 0.5], ["La", "9e", 0.5, 0, 0], ["Mg", "3a", 0, 0, 0], ["Te", "6c", 0, 0, 0.2564], ["Te", "18h", 0.1604, 0.8396, 0.0725]], "relaxed_in": "r²SCAN+rVV10", "starting_structure": "a calculated one from the Alexandria database"}, "ground_state": {"method": "r²SCAN+rVV10", "program": "our DFT code", "energy_above_hull_meV_per_atom": 82, "magnetic_order": "none"}, "notes_on_the_results": {"notes": ["The remaining notes are on the crystal's structure and ground state.", "The ground state's Fermi level lies about 0.4 eV above a gap of about 1.3 eV, with 1 electron between them for every 15 atoms."]}, "run_times": {"this_property": ["Our DFT code, r²SCAN+rVV10 single point with Bader charges (15 atoms, 196 k-points): 37 s on 16 vCPUs (Intel Xeon)."]}}